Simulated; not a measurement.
{"formula": "Zr3O3N2", "space_group": "Cmcm", "property": "point defect", "of": {"defect": "interstitial H"}, "method": {"name": "HSE06 supercell at one k-point, with the atoms held where r²SCAN left them after a search in PBEsol, and corrected for its size", "program": "VASP 6.6.1, with our DFT code for the band gap and the permittivities, and pydefect 0.10.1 for the correction", "known_error": "Hydrogen's levels were 0.09 eV from measured ones on average in eight semiconductors, though in wide gaps it came out deep where a shallow state is also seen."}, "notes": ["Charges from +1 to −3 were calculated, in a supercell of 80 atoms whose images lie 10.6 Å apart. There, at one mean-value k-point, away from Γ, VASP relaxed 19 defect structures with PBEsol, and then, with r²SCAN, the best at each charge that the defect held. A relaxation stops, often at its first step in the second functional, once it is predicted to gain under 4 meV more in the first or 8 meV in the second, and that gain is counted. One that runs out of steps may have up to 50 meV left. The size correction (after Kumagai and Oba) uses a static permittivity of 13 to 25 by axis.", "VASP then ran HSE06 on six of the defect's structures and on the perfect cell, with the atoms held. Those are the states that were stable in r²SCAN or might become so, and the hybrid hasn't tested any other charge. The valence-band top is the perfect cell's highest level, moved by r²SCAN's step from its k-point to the true top, and the gap of 4.1 eV is HSE06's by our DFT code.", "The study in r²SCAN has these doubts. A charge more negative than −1 would be unusual for this defect, and isn't counted. Its last electrons may be trapped on the host's atoms beside it. Whether a charge more negative than −1 is stable isn't known, since that turns on an energy that this method can't give. The hybrid ran only on its structures, so a level beside a charge of −2 isn't settled here either.", "Only its likeliest places were calculated, so a lower one may have been missed. Only the nearest neighbours are listed, so longer bonds may be left out.", "The remaining notes are on the crystal's structure and ground state.", "The gap in r²SCAN is typically 20 to 30% too narrow, by our tests."], "caution": "Some of these results are doubtful; see the notes after them.", "values": {"host_band_gap_eV": 4.08, "stable_charges": [1, -1], "further_charges_may_be_stable": true, "transition_levels": [{"charges": "+1/-1", "above_valence_band_eV": 2.92, "below_conduction_band_eV": 1.16}]}, "structure": {"cell": {"a": 4.048, "b": 10.643, "c": 10.646}, "sites": [["Zr", "4c", 0, 0.1909, 0.25], ["Zr", "8f", 0, 0.1434, 0.5577], ["O", "4c", 0, 0.753, 0.25], ["O", "8f", 0, 0.0436, 0.1156], ["N", "8f", 0, 0.2987, 0.0789]], "relaxed_in": "r²SCAN", "starting_structure": "a calculated one from the Materials Project"}, "ground_state": {"method": "r²SCAN", "program": "our DFT code", "energy_above_hull_meV_per_atom": 7, "magnetic_order": "none"}, "notes_on_the_results": {"notes": ["As the Fermi level rises through the gap, the defect's charge seems to go from +1 to −1, then −2. (+1/−1) lies 2.92 eV above the valence-band top and 1.16 eV below the conduction-band bottom. It takes more than one electron at once (negative U), and there the charge 0 lies 1.10 eV higher. (−1/−2) isn't settled, and came out 4.04 eV above the valence-band top and 0.04 eV below the conduction-band bottom.", "Counting from the valence-band top, the study from r²SCAN's energies, in the same gap, has (+1/−1) at 2.80 eV; (−1/−2) at 3.97 eV. Not all of that study's levels are settled.", "At a charge of +1, it has 1 N at 1.05 Å. At a charge of −1, it has 2 Zr at 2.08 Å and 1 O at 2.25 Å. At a charge of −2, with one unpaired electron and 79% of the atoms' spin on four Zr, it has 2 Zr at 2.00 Å and 1 O at 2.35 Å.", "That near the conduction-band bottom, and at so high a charge, (−1/−2) may not lie in the gap at all, given the error of the correction for the cell's size.", "HSE06 often makes so wide a gap too narrow, by a few tenths of an eV or, in the widest, by over 2 eV, so levels may lie further from one edge or both than is given, and one just inside the true gap may be missed.", "Another form of this crystal is 4 meV per atom lower, so this one may be unstable to a distortion that this supercell can't hold."]}, "run_times": {"this_property": ["Our DFT code, r²SCAN single point (16 atoms, 48 k-points): 5 s on 4 vCPUs (AMD EPYC 9R45).", "Our DFT code, HSE06 single point with band energies (16 atoms, 24 k-points, bands at 2 k-points): 43 s on 16 vCPUs (Intel Xeon).", "Our DFT code, r²SCAN single point with band energies (16 atoms, 96 k-points, bands at 4 k-points): 10 s on 4 vCPUs (AMD EPYC 9R45).", "Our DFT code, r²SCAN DFPT Γ-point phonons, permittivity and Born charges with their ground state (16 atoms, 48 k-points, further k-points of its own for the field's response): 45 s on 16 vCPUs (AMD EPYC).", "pydefect, finite-size charge corrections, 28 runs: 2 to 6 s each on 4 vCPUs, summing to 75 s.", "Its runs, timed or not, include those on the perfect crystal, and the semilocal search for the defect's structures."]}}